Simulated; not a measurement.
{"formula": "Mg4Ag2Zn2Ga", "space_group": "P-1", "property": "electric field gradients and quadrupole couplings", "method": {"name": "r²SCAN", "program": "dft", "known_error": "In our tests on 74 crystals, 83 quadrupole couplings of various elements lay typically 10% from the measured ones, and within 25% four times in five, though small ones can be far off."}, "notes": ["The gradients are for atoms at rest. Vzz is the tensor's principal value of largest size. A coupling is the size of eQVzz/h, for the isotope's tabulated quadrupole moment Q (Stone, IAEA, INDC(NDS)-0833, 2021). A site's number counts its element's sites in the structure's order."], "caution": "Some of these results are doubtful; see the notes after them.", "values": {"sites": {"Mg1": {"Vzz_1e21_V_per_m2": 0.66, "asymmetry": 0.93, "isotope": "25Mg", "quadrupole_coupling_size_MHz": 3.17, "highest_NQR_line_MHz": 0.848}, "Mg2": {"Vzz_1e21_V_per_m2": 0.55, "asymmetry": 0.87, "isotope": "25Mg", "quadrupole_coupling_size_MHz": 2.65, "highest_NQR_line_MHz": 0.717}, "Ag": {"Vzz_1e21_V_per_m2": 1.82, "asymmetry": 0.24}, "Zn": {"Vzz_1e21_V_per_m2": -3.3, "asymmetry": 0.87, "isotope": "67Zn", "quadrupole_coupling_size_MHz": 9.74, "highest_NQR_line_MHz": 2.63}, "Ga": {"Vzz_1e21_V_per_m2": 4.17, "asymmetry": 0.9, "Vzz_axis": "at 45° to its shortest bond (to Zn)", "isotope": "69Ga", "quadrupole_coupling_size_MHz": 17.2, "highest_NQR_line_MHz": 9.71}}}, "structure": {"cell": {"a": 5.197, "b": 5.217, "c": 6.637, "alpha": 71.27, "beta": 72.84, "gamma": 82.84}, "sites": [["Mg", "2i", 0.3319, 0.772, 0.6913], ["Mg", "2i", 0.4035, 0.7994, 0.2184], ["Ag", "2i", 0.2081, 0.3809, 0.13], ["Zn", "2i", 0.1663, 0.332, 0.578], ["Ga", "1a", 0, 0, 0]], "relaxed_in": "r²SCAN", "starting_structure": "a calculated one from the Alexandria database"}, "ground_state": {"method": "r²SCAN", "program": "dft", "energy_above_hull_meV_per_atom": 112, "magnetic_order": "none"}, "notes_on_the_results": {"notes": ["By Löwdin's projections, Ga's p orbital along the axis of Vzz holds 1.12 electrons, and the two across it 1.24 each on average. These counts move charge from anions to cations, so they compare only between sites with like neighbours, and to about 0.03 electron. In our tests an imbalance of under 0.2 electron followed the gradient poorly.", "At Mg1, Mg2, Ag and Zn, a coarser mesh of k-points may change the gradient by up to a quarter, or by 0.04 × 10²¹ V/m² where it is small.", "Where the asymmetry is near 1, Vzz's sign and axis say little."]}, "run_times": {"this_property": ["r²SCAN single point with electric field gradients, 2 runs (9 atoms): 34 s (1,152 k-points) and 71 s (2,772 k-points) on 16 vCPUs (AMD EPYC).", "r²SCAN single point (9 atoms, 640 k-points): 28 s on 16 vCPUs (AMD EPYC).", "Together these used 35 vCPU-minutes."]}}